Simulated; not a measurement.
{"material": "amorphous Si₉₀Zr₁₀ oxide", "family": "silicate glasses and oxynitrides", "design": {"base": "Si", "second": "Zr", "second_percent": 10, "third": null, "third_percent": 0, "fourth": null, "fourth_percent": 0, "nitrogen": 0}, "nominal_atomic_percent": {"O": 66.67, "Si": 30.0, "Zr": 3.33}, "method": "One cell of this glass, which learned potentials quenched from the melt and DFT then relaxed. One cell's values scatter about the glass's. Springs kept the hot anions from pairing. So fast a quench leaves more disorder than a real glass has, and the composition may really crystallise or unmix. VASP then calculated the cells in r²SCAN+rVV10 at one k-point, without spin. A cell counts as relaxed if no force is over 0.15 eV/Å. A learned potential proposes how the ions follow a strain or a field, and directions in which it slides are pinned. That can leave one cell's modulus a fifth too high. The moduli are Voigt's averages, an upper bound. Neighbours are counted within 1.32 times the cation's usual distance to its three nearest anions, and their means are over the cations. The mean bond length averages each kind of bond's median. The formation energy is from the elements' crystals and molecules, whose runs had their own cutoff and k-meshes, with no correction. The electrons' responses are plain r²SCAN's. The spectrum is of independent electrons on a finer mesh, with the empty bands raised by HSE06's shift. Tauc's line is fitted where α is 30,000 to 100,000 per cm, and no gap is given where it ends well below the cells' lowest transitions. The index is at 633 nm, from ε∞ in a finite field, with that spectrum's dispersion.", "check_against_measurements": {"summary": "Against measurements on dense films and bulk glasses of oxides and oxynitrides, this method's mean error, and its root-mean-square error in a change, were: density 1% low and 5% (45 cases); Young's modulus 18% low and 21% (29 cases); index 1% high and 3% (34 cases); dielectric constant κ 3% low and 37% (76 cases); Tauc gap 13% low and 23% (31 cases, and 1 with no value). Over amorphous materials of all sorts, they were 1% high and 2% for 50 bond lengths, and 1% high and 13% for 53 coordination numbers. No formation energy or thermal conductivity was compared.", "properties": {"density": {"bar": "met", "least_change_taken_as_resolved": "12%"}, "Young's modulus": {"bar": "missed, with an error in a change of 21% (23% among films), against a bar of 11% and 64% for predicting no change", "least_change_taken_as_resolved": "26%"}, "refractive index": {"bar": "missed, with an error in a change of 4.1% among films, against a bar of 3.5% and 19% for predicting no change", "least_change_taken_as_resolved": "7%"}, "dielectric constant κ": {"bar": "missed, with an error in a change of 37% (45% among films), against a bar of 15% and 90% for predicting no change", "least_change_taken_as_resolved": "57%"}, "Tauc gap": {"bar": "missed, with an error in a change of 23%, against a bar of 9% and 39% for predicting no change", "least_change_taken_as_resolved": "26%"}, "mean bond length": {"bar": "missed, with an error in a change of 2.7% among films, against a bar of 2% and 22% for predicting no change", "least_change_taken_as_resolved": "4%"}, "mean coordination number": {"bar": "missed, with an error in a change of 13% (15% among films), against a bar of 10% and 69% for predicting no change", "least_change_taken_as_resolved": "17%"}}}, "atoms_in_the_cell": {"O": 68, "Si": 30, "Zr": 4}, "density_g_per_cm3": 2.581, "youngs_modulus_gpa": 67.216, "mean_coordination": 4.147, "mean_bond_length_angstrom": 1.682, "formation_energy_ev_per_atom": -3.022, "static_dielectric_constant": 4.864, "refractive_index": 1.547, "tauc_gap_ev": 6.468, "bulk_modulus_gpa": 46.194, "shear_modulus_gpa": 26.726, "electronic_dielectric_constant": 2.361, "hse06_gap_between_levels_at_gamma_ev": 5.841, "failures": [], "structure_from_the_learned_potential": {"cubic_cell_side_angstrom": 11.396, "positions_angstrom": {"O": [[0.113, 4.632, 0.406], [8.309, 10.195, 0.989], [7.793, 3.888, 3.394], [8.573, 7.548, 2.548], [3.662, 0.905, 11.222], [6.949, 3.861, 0.924], [2.181, 4.101, 1.885], [9.616, 9.164, 6.756], [2.595, 1.492, 8.906], [1.709, 3.844, 4.492], [3.456, 7.694, 1.219], [7.731, 0.398, 8.827], [4.036, 9.627, 2.914], [5.401, 3.207, 2.781], [6.532, 11.008, 2.633], [3.342, 0.587, 6.549], [10.96, 7.211, 3.673], [8.264, 4.115, 5.917], [3.826, 7.851, 7.104], [9.396, 0.676, 10.99], [2.228, 10.123, 1.107], [10.962, 10.274, 0.787], [5.068, 1.145, 4.584], [2.136, 5.636, 10.984], [9.512, 6.092, 6.971], [10.864, 7.874, 8.581], [8.586, 10.09, 4.579], [1.19, 0.191, 10.66], [10.212, 1.102, 8.497], [10.797, 7.279, 0.939], [5.487, 2.592, 10.498], [1.871, 2.835, 10.999], [1.515, 7.785, 5.532], [5.081, 10.098, 5.194], [7.966, 6.478, 4.798], [0.899, 1.425, 6.867], [11.073, 5.618, 9.287], [6.807, 6.263, 7.073], [6.246, 0.267, 0.19], [6.889, 4.709, 9.858], [7.713, 1.705, 4.842], [3.983, 7.619, 4.593], [4.982, 7.381, 9.697], [5.88, 9.067, 0.776], [6.058, 0.317, 6.759], [8.61, 6.68, 9.304], [6.365, 5.882, 2.704], [6.395, 9.509, 8.095], [10.185, 0.202, 5.978], [0.254, 10.406, 7.788], [9.754, 0.6, 2.331], [9.927, 2.701, 4.121], [7.167, 6.753, 0.109], [9.119, 4.941, 11.166], [6.323, 8.307, 3.744], [4.282, 3.646, 5.022], [3.091, 2.041, 3.249], [2.692, 3.214, 6.949], [11.242, 9.596, 4.647], [5.185, 0.267, 9.207], [9.574, 10.049, 9.307], [2.901, 5.652, 6.042], [9.863, 5.305, 2.323], [9.8, 2.91, 1.409], [0.569, 2.13, 2.697], [4.84, 5.089, 0.134], [1.072, 8.777, 10.591], [1.68, 8.52, 3.028]], "Si": [[7.319, 7.035, 3.433], [2.296, 1.359, 10.49], [2.859, 8.945, 2.002], [9.99, 6.46, 8.468], [8.441, 3.129, 4.64], [6.688, 10.386, 1.111], [2.402, 1.691, 7.352], [5.949, 4.049, 11.023], [3.016, 7.248, 5.854], [4.487, 2.524, 3.881], [10.069, 6.915, 2.341], [9.213, 0.239, 9.455], [7.933, 5.802, 10.497], [6.591, 4.262, 2.431], [1.832, 3.052, 3.065], [10.451, 9.354, 8.142], [9.931, 10.077, 5.442], [5.175, 1.016, 10.662], [4.84, 8.868, 4.062], [8.09, 5.728, 6.231], [2.85, 4.121, 5.624], [11.094, 0.477, 7.29], [1.704, 4.27, 0.335], [10.01, 4.432, 0.974], [1.01, 10.15, 0.045], [0.661, 8.26, 4.219], [4.704, 0.183, 5.86], [6.38, 11.103, 8.287], [9.611, 11.134, 0.929], [10.346, 2.079, 2.678]], "Zr": [[0.529, 6.818, 10.729], [7.102, 11.326, 4.41], [5.626, 7.669, 7.95], [5.173, 7.152, 0.235]]}}, "structure_relaxed_by_dft": {"cubic_cell_side_angstrom": 11.388, "positions_angstrom": {"O": [[0.116, 4.627, 0.418], [8.298, 10.181, 0.991], [7.773, 3.884, 3.403], [8.565, 7.556, 2.545], [3.656, 0.903, 11.207], [6.958, 3.858, 0.913], [2.186, 4.102, 1.887], [9.605, 9.159, 6.765], [2.58, 1.484, 8.896], [1.704, 3.836, 4.492], [3.449, 7.68, 1.232], [7.743, 0.382, 8.819], [4.022, 9.624, 2.926], [5.391, 3.205, 2.753], [6.514, 11.009, 2.635], [3.344, 0.584, 6.545], [10.949, 7.198, 3.673], [8.257, 4.113, 5.924], [3.807, 7.851, 7.126], [9.392, 0.679, 10.995], [2.231, 10.114, 1.099], [10.954, 10.27, 0.81], [5.073, 1.154, 4.58], [2.135, 5.639, 10.974], [9.509, 6.098, 6.954], [10.868, 7.859, 8.571], [8.566, 10.055, 4.574], [1.174, 0.198, 10.659], [10.224, 1.102, 8.494], [10.793, 7.278, 0.941], [5.492, 2.583, 10.481], [1.866, 2.836, 10.992], [1.508, 7.786, 5.533], [5.076, 10.095, 5.195], [7.953, 6.47, 4.79], [0.904, 1.426, 6.833], [11.066, 5.599, 9.279], [6.799, 6.253, 7.073], [6.237, 0.253, 0.18], [6.888, 4.712, 9.84], [7.716, 1.701, 4.852], [3.985, 7.615, 4.61], [4.998, 7.382, 9.709], [5.87, 9.052, 0.807], [6.067, 0.326, 6.75], [8.613, 6.686, 9.29], [6.359, 5.884, 2.685], [6.405, 9.503, 8.07], [10.162, 0.202, 5.973], [0.268, 10.397, 7.765], [9.73, 0.6, 2.347], [9.922, 2.714, 4.118], [7.174, 6.747, 0.114], [9.118, 4.94, 11.143], [6.316, 8.305, 3.739], [4.281, 3.654, 4.997], [3.087, 2.03, 3.244], [2.71, 3.212, 6.945], [11.225, 9.59, 4.644], [5.184, 0.262, 9.189], [9.603, 10.043, 9.322], [2.898, 5.651, 6.044], [9.832, 5.303, 2.313], [9.784, 2.907, 1.408], [0.565, 2.126, 2.686], [4.839, 5.078, 0.128], [1.051, 8.784, 10.572], [1.666, 8.519, 3.024]], "Si": [[7.312, 7.035, 3.427], [2.286, 1.359, 10.48], [2.851, 8.94, 2.009], [9.991, 6.449, 8.451], [8.435, 3.129, 4.645], [6.68, 10.379, 1.12], [2.4, 1.691, 7.34], [5.953, 4.04, 11.006], [3.007, 7.247, 5.864], [4.488, 2.522, 3.863], [10.056, 6.913, 2.34], [9.225, 0.242, 9.455], [7.933, 5.805, 10.478], [6.586, 4.259, 2.42], [1.829, 3.045, 3.064], [10.462, 9.346, 8.142], [9.912, 10.064, 5.441], [5.169, 1.009, 10.646], [4.835, 8.864, 4.067], [8.083, 5.725, 6.224], [2.851, 4.122, 5.62], [11.093, 0.481, 7.273], [1.706, 4.269, 0.338], [9.997, 4.427, 0.967], [1.001, 10.149, 0.051], [0.652, 8.255, 4.219], [4.706, 0.191, 5.854], [6.387, 11.098, 8.273], [9.598, 11.125, 0.942], [10.334, 2.078, 2.68]], "Zr": [[0.526, 6.819, 10.713], [7.102, 11.313, 4.413], [5.622, 7.664, 7.947], [5.178, 7.144, 0.261]]}}, "run_times": ["melt and quench on the learned potential PET-MAD-S 1.6 (with VASP's single points, to correct its pressure), 6 runs (99 to 102 atoms): 3,942 to 9,111 s each on 4 vCPUs (AMD EPYC, Intel Xeon).", "r²SCAN+rVV10 relaxation in VASP, 6 runs (99 to 102 atoms): 442 to 699 s each on 16 vCPUs (AMD EPYC).", "r²SCAN response to a field in VASP, 4 runs (99 to 102 atoms): 837 to 3,121 s each on 16 vCPUs (AMD EPYC, Intel Xeon).", "r²SCAN response to a field in VASP (again, by damped steps, as the Born charges had missed their sum rule), 3 runs (99 to 102 atoms): 1,271 to 3,292 s each on 16 vCPUs (AMD EPYC, Intel Xeon).", "r²SCAN+rVV10 force constants in VASP, 4 runs (99 to 102 atoms): 441 to 1,039 s each on 16 vCPUs (AMD EPYC, Intel Xeon).", "r²SCAN+rVV10 elastic constants in VASP, 5 runs (99 to 102 atoms): 567 to 1,328 s each on 16 vCPUs (AMD EPYC, Intel Xeon).", "HSE06 levels in VASP, 4 runs (99 to 102 atoms): 142 to 227 s each on 16 vCPUs (AMD EPYC, Intel Xeon).", "r²SCAN optical spectrum in VASP, 4 runs (99 to 102 atoms): 474 to 664 s each on 16 vCPUs (AMD EPYC, Intel Xeon).", "r²SCAN+rVV10 elastic constants in VASP, with no result: 764 s on 16 vCPUs (AMD EPYC)."]}